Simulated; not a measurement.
{"formula": "Cu2InAlSe4", "space_group": "I-42m", "property": "orbital make-up of the electronic states", "method": {"name": "r²SCAN, with Löwdin's projections of the states", "program": "our DFT code", "known_error": "In our tests on 61 crystals, our DFT code and VASP agreed within 0.05 eV on a centre and 1 point on a share nine times in ten, but another choice of orbitals often changes a share by 10 to 60% of itself, and typically moves a centre by 0.1 eV, or by 0.3 for an early metal's d and 0.7 for a metal's p."}, "notes": ["Our DFT code projects the states on free atoms' orbitals, made orthogonal by Löwdin's method, and our own script averages over energy, so counts and shares are approximate.", "A shell's centre is the mean energy of the middle 80% of its filled states, over all its element's atoms, and its marks are the means around their 10% and 90% points. Its count includes its share of the bonds, so a formally empty shell has one too.", "The shares of the highest filled and the lowest empty state are means over any states that are degenerate with them. Those within 0.3 eV can differ, since a flatter band nearby can outweigh that state.", "These states are calculated without spin–orbit coupling, which would split In 5p and Se 4p.", "The remaining notes are on the crystal's structure and ground state.", "r²SCAN puts Cu's and Ag's filled d levels too high, so such a compound's gap is typically 0.6 to 1.1 eV too narrow, and can close."], "caution": "Some of these results are doubtful; see the notes after them.", "values": {"filled_shells": {"Cu 3d": {"electrons_per_atom": 9.8, "centre_eV": -1.71, "lower_mark_eV": -3.5, "upper_mark_eV": -0.7}, "In 5s": {"electrons_per_atom": 1.1, "centre_eV": -6.67, "lower_mark_eV": -12.3, "upper_mark_eV": -3.1}, "In 5p": {"electrons_per_atom": 1.5, "centre_eV": null, "lower_mark_eV": null, "upper_mark_eV": -2.0}, "Al 3p": {"electrons_per_atom": 1.6, "centre_eV": null, "lower_mark_eV": null, "upper_mark_eV": -2.1}, "Se 4p": {"electrons_per_atom": 4.7, "centre_eV": -3.81, "lower_mark_eV": -6.0, "upper_mark_eV": -1.1}}, "shares_within_0.3_eV_of_the_valence_band_top_percent": {"Cu 3d": 50, "Se 4p": 46, "Al 3p": 1, "In 5p": 1, "the rest": 3}, "shares_within_0.3_eV_of_the_conduction_band_bottom_percent": {"Se 4p": 26, "In 5s": 26, "Cu 3d": 6, "the rest": 41}, "shares_of_the_highest_filled_state_percent": {"Se 4p": 50, "Cu 3d": 48, "the rest": 2}, "shares_of_the_lowest_empty_state_percent": {"In 5s": 28, "Se 4p": 17, "Cu 3d": 3, "the rest": 52}}, "structure": {"cell": {"a": 5.694, "c": 11.354}, "sites": [["Cu", "4d", 0, 0.5, 0.25], ["In", "2a", 0, 0, 0], ["Al", "2b", 0, 0, 0.5], ["Se", "8i", 0.2341, 0.2341, 0.3673]], "relaxed_in": "r²SCAN", "starting_structure": "a calculated one from the Alexandria database"}, "ground_state": {"method": "r²SCAN", "program": "our DFT code", "energy_above_hull_meV_per_atom": 5, "magnetic_order": "none"}, "notes_on_the_results": {"notes": ["Part of In 5p lies far down, among the s bands, which pull its lower mark down to −13.9 eV, and can pull its centre too, which comes out at −6.02 eV, so neither is given as a value.", "Part of Al 3p lies far down, among the s bands, which pull its lower mark down to −13.9 eV, and can pull its centre too, which comes out at −6.79 eV, so neither is given as a value.", "Energies are from the valence-band top, and states are counted down to −12 eV, or −17 for In 5s, In 5p, Al 3p and Se 4p. A shell may have gaps between its marks, so its centre is a mean and needn't be a level. Weight in a distant band can pull a mark far out, and the centre too.", "At the conduction-band bottom the band is so light that few k-points lie near it, so the shares within 0.3 eV of it may be off by 10 points.", "The rest of the states lies in shells that aren't named, such as most elements' outer s, or in no orbital, as between the atoms. At the conduction-band bottom it is so large that the named shells are a poor description. Most metals' empty p shells aren't projected on, so their neighbours' counts and shares take in part of that weight."]}, "run_times": {"this_property": ["Our DFT code, r²SCAN single point with density of states (8 atoms, 6×6×6 k-mesh, 11×11×11 k-mesh for the density of states): 17 s on 16 vCPUs (AMD EPYC)."]}}